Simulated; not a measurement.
{"formula": "Co20Al3B6", "space_group": "Fm-3m", "property": "surface energy and work function", "of": {"face": "(1 1 1)", "terminations": ["Co, with Co6Al at 0.88 Å beneath it as cut", "Al, with 3 B at 0.15 Å beneath it as cut"]}, "method": {"name": "r²SCAN on a slab", "program": "dft", "known_error": "In our r²SCAN tests on four faces of Fe and Ni, work functions were 0.25 to 1.0 eV too low, and Fe's mean surface energy matched measurement; other magnets' are untested."}, "notes": ["The slab was started in the crystal's magnetic order, and no other was tried at the face.", "The surface stress is rough: in our test on one face of a metal, it went from 0.8 to 1.9 N/m with the mesh and the thickness.", "The moments are sizes, for each element's outermost atoms, however deep those lie. Each is within a sphere whose radius is about 0.4 of its atom's shortest bond, so a change in that bond at the face changes the value by that alone.", "The slab's two sides differ, so its energy and stress are their means, and any pair of numbers is in the order of the terminations.", "The slab is bare and stoichiometric. A learned potential (PET-OMat) chose its cut and starting positions, from which r²SCAN relaxed it, with its middle held. A reconstruction may have been missed, and no other thickness was tried.", "The remaining notes are on the crystal's structure and ground state.", "r²SCAN puts the magnetic metals Cr, Fe and Co too low in energy beside many of their compounds, so one that has been made can seem unstable, most of all where that element is among its competing phases.", "r²SCAN can give a metal moments that are too large, or that the real one lacks, and can choose the wrong order."], "structure": {"cell": {"a": 10.398}, "sites": [["Co", "32f", 0.3824, 0.3824, 0.3824], ["Co", "48h", 0, 0.1719, 0.1719], ["Al", "4a", 0, 0, 0], ["Al", "8c", 0.25, 0.25, 0.25], ["B", "24e", 0.2757, 0, 0]], "relaxed_in": "r²SCAN", "starting_structure": "a calculated one from the Materials Project", "slab": {"atoms": 58, "thickness_A": 12.0, "surface_cell": {"a": 7.35, "b": 7.35, "gamma": 120.0}}}, "values": {"mean_surface_energy_J_per_m2": 2.28, "work_function_eV": [4.78, 5.18], "mean_tensile_surface_stress_averaged_over_directions_N_per_m": 2.4, "outer_atoms_move_out_from_slab_middle_A": [{"Co": -0.12}, {"Al": -0.35}], "moment_within_spheres_of_topmost_atoms_μB": [{"Co": 2.02}, {"Co": 1.6}], "their_moment_within_spheres_in_the_crystal_μB": [{"Co": 0.92}, {"Co": 1.51}]}, "ground_state": {"method": "r²SCAN", "program": "dft", "energy_above_hull_meV_per_atom": 34, "magnetic_order": "ferromagnetic"}, "notes_on_the_results": {"notes": ["The cut breaks 32.0 Co–Co (2.45 to 2.57 Å), 21.4 Co–Al (2.38 to 2.84 Å) and 19.2 Co–B (2.05 to 2.09 Å) bonds per nm², for the two new faces together.", "Another cut of this face gives 2.29 J/m², as the mean of its two sides."]}, "run_times": {"this_property": ["The learned potential PET-OMat, first guess at the structure, which DFT may not use (29 atoms): 9 s on 4 vCPUs (Intel Xeon).", "The learned potential PET-OMat, screening and relaxations of candidate slabs, 3 runs (at most 96 atoms): from 40 s (1 face) to 65 s (3 faces) on 16 vCPUs, summing to 2.4 min.", "r²SCAN relaxation in a fixed cell, 2 runs (58 atoms, 25 k-points, spin-polarised, cell with vacuum, 5 steps): 92 s to 2.9 min each on 16 vCPUs.", "r²SCAN single point, 2 runs (58 atoms, 64 k-points, spin-polarised, cell with vacuum): 2.0 to 2.1 min each on 16 vCPUs (AMD EPYC).", "r²SCAN single point, 3 runs (29 atoms, spin-polarised): from 8 s (704 k-points) to 9 s (864 k-points) on one H100 GPU, summing to 25 s.", "r²SCAN relaxation in a fixed cell, 3 runs (spin-polarised, cell with vacuum): from 2.0 min (58 atoms, 25 k-points, 5 steps) to 4.7 min (87 atoms, 20 k-points, 5 steps) on 16 vCPUs (AMD EPYC), summing to 8.9 min.", "r²SCAN single point, 3 runs (spin-polarised, cell with vacuum): from 2.6 min (58 atoms, 64 k-points) to 4.8 min (87 atoms, 48 k-points) on 16 vCPUs (AMD EPYC), summing to 10 min.", "Together these used 8.0 vCPU-hours and 25 s of an H100.", "These runs were for 5 cuts of its faces together."]}}